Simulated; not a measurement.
{"formula": "V3Mo6Cr2", "space_group": "C2/m", "property": "magnetic moments under pressure", "method": {"name": "r²SCAN, from cells of slightly less and more volume with the shape and atoms relaxed, at 0 K", "program": "dft", "known_error": "In our tests of r²SCAN on three strongly magnetic metals, the net moment's fall with pressure was within 12% of the measured one in two of them, but three times too small in YFe₂, and in 29 crystals whose d ln m/d ln V was 1 or more, another meta-GGA found no magnetic order in half, and typically differed by a factor of two in the rest."}, "notes": ["The remaining notes are on the crystal's structure and ground state.", "r²SCAN puts the magnetic metals Cr, Fe and Co too low in energy beside many of their compounds, so one that has been made can seem unstable, most of all where that element is among its competing phases.", "r²SCAN can give a metal moments that are too large, or that the real one lacks, and can choose the wrong order."], "values": {"log_moment_slope_with_log_volume": 4.23, "hydrostatic_bulk_modulus_GPa": 201}, "structure": {"cell": {"a": 27.618, "b": 4.334, "c": 2.669, "beta": 93.77}, "sites": [["V", "2a", 0, 0, 0], ["V", "4i", 0.1806, 0, 0.4564], ["Mo", "4i", 0.089, 0, 0.7357], ["Mo", "4i", 0.2731, 0, 0.1784], ["Mo", "4i", 0.3648, 0, 0.9125], ["Cr", "4i", 0.4575, 0, 0.6346]], "relaxed_in": "r²SCAN", "starting_structure": "a calculated one from the Alexandria database"}, "ground_state": {"method": "r²SCAN", "program": "dft", "energy_above_hull_meV_per_atom": 75, "magnetic_order": "antiferromagnetic"}, "notes_on_the_results": {"notes": ["With 2% less and more volume (steps of 0.02 in ln V), and the shape and atoms relaxed, in the same magnetic order, the pressure changes by +4.20 and −3.83 GPa, which is a bulk modulus of 201 GPa. Each 1% of volume changes a by 0.35%, b by 0.35% and c by 0.29%, and the angles too.", "The integral of the spin density's size, which is 0.75 μB per atom, changes by −8.61% when squeezed and by +8.29% when stretched, so d ln m/d ln V is 4.23."]}, "run_times": {"this_property": ["r²SCAN relaxation in a fixed cell, 9 runs (22 atoms, 324 k-points, spin-polarised): from 98 s (3 steps) to 3.6 min (4 steps) on 16 vCPUs (Intel Xeon), summing to 24 min."]}}